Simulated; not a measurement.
{"formula": "C22H8F8", "space_group": "P-1", "property": "effective masses", "method": {"name": "r²SCAN+rVV10 without spin–orbit coupling or phonons, as the bare bands' conductivity masses, averaged over each edge's carriers at 300 K", "program": "The DFT code and BoltzTraP2 26.3.1"}, "notes": ["A carrier's mass is the harmonic mean over directions.", "The distance to the next band is the least at one k-point, among the states within 0.1 eV of the edge.", "A density-of-states mass gives the effective density of states at 300 K, and can lie under the conductivity mass where a band isn't parabolic.", "Values are capped at 50 mₑ. A heavier mass is only rough, and the interpolation's noise can make it far too light.", "Coordinates of k are in the reciprocal axes of the conventional cell.", "The remaining notes are on the crystal's structure and ground state.", "In a crystal of molecules, the gap in r²SCAN+rVV10 was typically 35 to 45% narrower than by G₀W₀ in our tests."], "values": {"electron_mass_mₑ": 9.1, "electron_masses_by_direction_mₑ": {"at 8° from [011]": 5.6, "at 24° from the normal to the ac plane": 7.3, "at 10° from the normal to the bc plane": "over 50"}, "electron_density_of_states_mass_mₑ": 8.0, "effective_density_of_conduction_states_at_300_K_per_cm3": 5.7e+20, "conduction_bottom_at": "zone-boundary point k = (0.5, 0, 0)", "distance_to_the_next_conduction_band_eV": 0.08, "hole_mass_mₑ": 27, "hole_masses_by_direction_mₑ": {"at 6° from [10−1]": 11, "at 6° from b": "over 50", "at 22° from a": "over 50"}, "hole_density_of_states_mass_mₑ": 21, "effective_density_of_valence_states_at_300_K_per_cm3": 2.4e+21, "valence_top_at": "near k = (0, 0.29, 0.57)", "distance_to_the_next_valence_band_eV": 0.31}, "structure": {"cell": {"a": 6.261, "b": 7.009, "c": 9.538, "alpha": 75.57, "beta": 72.26, "gamma": 86.93}, "sites": [["C", "2i", 0.03, 0.365, 0.2498], ["C", "2i", 0.0318, 0.4403, 0.1023], ["C", "2i", 0.0675, 0.8798, 0.1781], ["C", "2i", 0.0941, 0.9537, 0.022], ["C", "2i", 0.1316, 0.1075, 0.714], ["C", "2i", 0.1643, 0.4886, 0.937], ["C", "2i", 0.1804, 0.6365, 0.6391], ["C", "2i", 0.2952, 0.9411, 0.907], ["C", "2i", 0.3153, 0.0182, 0.7566], ["C", "2i", 0.3719, 0.5681, 0.678], ["C", "2i", 0.3688, 0.4917, 0.8305], ["H", "2i", 0.177, 0.3075, 0.2821], ["H", "2i", 0.1927, 0.695, 0.5204], ["H", "2i", 0.5201, 0.4409, 0.8586], ["H", "2i", 0.5299, 0.5762, 0.5888], ["F", "2i", 0.1514, 0.1753, 0.5672], ["F", "2i", 0.238, 0.7967, 0.226], ["F", "2i", 0.4729, 0.8512, 0.9413], ["F", "2i", 0.4935, 0.9927, 0.3501]], "relaxed_in": "r²SCAN+rVV10", "starting_structure": "a measured one from the Crystallography Open Database"}, "ground_state": {"method": "r²SCAN+rVV10", "program": "dft", "energy_above_hull_meV_per_atom": 388, "magnetic_order": "none"}, "notes_on_the_results": {"notes": ["Electrons, whose edge lies at the zone-boundary point k = (0.5, 0, 0): 5.60 mₑ at 8° from [011], 7.35 at 24° from the normal to the ac plane and 71 at 10° from the normal to the bc plane, with a harmonic mean of 9.13. Their density-of-states mass, with all bands and valleys, is 8.00 mₑ. At the edge's own wavevector, the next band lies 0.28 eV higher. Among the states within 0.1 eV of the edge, that vertical distance falls to about 0.08 eV.", "The valence band comes within 0.02 eV of its top at the zone-boundary point k = (0.5, 0, 0) too.", "Holes, whose edge lies at a point near k = (0, 0.29, 0.57): 10.9 mₑ at 6° from [10−1], 50 at 6° from b and 4700 at 22° from a, with a harmonic mean of 26.7. Their band comes within 0.02 eV of that edge at the zone-boundary point k = (0.5, 0, 0), where the gap counts as direct. Their density-of-states mass, with all bands and valleys, is 20.9 mₑ. At the edge's own wavevector, the next band lies 0.46 eV lower. Among the states within 0.1 eV of the edge, that vertical distance falls to about 0.31 eV.", "The remaining notes are on the crystal's structure and ground state.", "Its volume ends 6% smaller than in the measured structure from which it began. The calculation leaves out thermal and zero-point expansion."], "on_the_method": {"known_error": "We have no test on crystals of molecules or on bands as narrow as its electrons' and holes', whose masses depend strongly on the functional, and whose real carriers often hop as small polarons."}}, "run_times": {"this_property": ["r²SCAN+rVV10 single point with band energies, 5 runs (38 atoms, 30 k-points): from 6 s (bands at 1 k-point) to 32 s (bands at 320 k-points) on 16 vCPUs (AMD EPYC), summing to 1.7 min.", "BoltzTraP2, band interpolation and Boltzmann transport (38 atoms, 4 bands, 340 irreducible k-points): 3 s on 4 vCPUs (AMD EPYC).", "Together these used 27 vCPU-minutes."]}}